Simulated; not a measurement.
{"material": "amorphous Hf₄₉Ti₂₃Zr₁₆Sc₁₂ oxide", "nominal_atomic_percent": {"Hf": 16.67, "O": 65.99, "Sc": 4.08, "Ti": 7.82, "Zr": 5.44}, "how_its_cells_were_made": "The learned potential PET-MAD-S 1.6 cooled 6 melts of about 102 atoms (starting temperature 4300 to 4500 K) at 95 to 290 K/ps, with its pressure corrected to DFT's, to 45% of their starting temperature, and then to 300 K in a few ps. VASP, in r²SCAN+rVV10 without spin, then relaxed each glass's atoms and volume at 0 K. Springs kept the hot anions from pairing. So fast a quench leaves more disorder than a real glass has, and the composition may really crystallise or unmix.", "cell": "Number 1 of 6. One cell's values scatter about the glass's.", "atoms_in_the_cell": {"Hf": 17, "O": 66, "Sc": 4, "Ti": 8, "Zr": 5}, "structure": {"method": "A learned potential's quench, last relaxed in r²SCAN+rVV10 by our DFT code.", "cubic_cell_side_angstrom": 10.694, "positions_angstrom": {"Hf": [[6.03, 9.77, 1.38], [6.14, 7.5, 9.71], [7.46, 2.07, 3.23], [1.47, 10.64, 5.19], [6.21, 2.47, 6.19], [2.4, 3.53, 5.78], [1.51, 2.79, 2.73], [5.95, 0.1, 8.8], [2.87, 5.94, 10.34], [4.71, 5.82, 5.57], [0.92, 5.68, 7.68], [4.27, 1.16, 3.29], [8.93, 9.53, 9.56], [9.37, 7.67, 1.92], [3.13, 0.53, 10.56], [9.6, 3.31, 5.62], [7.94, 5.87, 4.28]], "O": [[9.03, 0.05, 0.44], [3.96, 0.75, 8.61], [5.84, 4.46, 6.55], [1.78, 1.76, 9.63], [6.9, 7.03, 5.81], [1.25, 0.76, 3.31], [6.92, 9.45, 10.19], [9.87, 4.42, 0.18], [0.51, 3.45, 4.3], [9.21, 7.49, 4.07], [3.04, 2.63, 4.0], [1.54, 4.68, 9.49], [10.22, 1.24, 6.2], [8.19, 3.83, 4.15], [3.05, 5.14, 6.86], [3.15, 5.12, 4.36], [6.16, 0.66, 2.61], [0.92, 6.73, 3.13], [3.56, 7.43, 2.93], [4.31, 7.69, 6.08], [5.9, 5.76, 3.84], [5.22, 0.48, 10.69], [5.03, 8.18, 0.68], [8.2, 3.28, 7.19], [1.39, 10.18, 0.71], [8.59, 5.81, 2.31], [10.46, 9.55, 5.38], [8.97, 0.52, 3.4], [9.84, 5.89, 8.41], [0.14, 9.91, 8.85], [0.6, 3.87, 6.8], [6.66, 6.13, 0.51], [5.33, 8.93, 8.22], [2.03, 4.43, 1.63], [6.66, 5.85, 8.57], [10.05, 2.39, 9.06], [7.67, 8.51, 1.78], [2.46, 9.93, 6.95], [3.77, 10.22, 1.97], [4.06, 5.62, 1.42], [8.03, 0.49, 8.55], [4.17, 4.03, 10.1], [7.37, 3.65, 9.8], [6.0, 3.52, 1.72], [1.9, 8.87, 4.32], [6.17, 2.2, 8.28], [1.76, 7.25, 8.83], [8.02, 8.04, 8.51], [8.48, 2.64, 1.67], [3.39, 2.09, 1.52], [7.76, 9.64, 5.79], [5.6, 0.33, 6.55], [4.28, 6.69, 9.19], [0.42, 2.16, 1.16], [5.64, 2.41, 4.26], [3.65, 0.12, 4.84], [5.8, 8.75, 3.52], [10.06, 8.15, 10.68], [4.13, 2.58, 6.5], [2.87, 9.4, 9.63], [1.95, 1.59, 6.47], [0.0, 9.1, 2.52], [7.92, 1.67, 5.3], [1.98, 7.46, 0.73], [0.74, 6.96, 6.11], [9.11, 5.36, 5.85]], "Sc": [[5.62, 4.17, 8.7], [3.42, 8.3, 7.9], [5.53, 6.91, 2.17], [0.68, 1.08, 8.11]], "Ti": [[8.18, 2.4, 8.74], [0.43, 3.32, 10.31], [8.99, 0.07, 5.24], [3.73, 0.75, 6.81], [1.18, 8.71, 10.02], [2.53, 5.93, 2.84], [0.29, 7.82, 4.64], [4.34, 3.75, 1.18]], "Zr": [[7.95, 4.4, 0.91], [5.91, 8.92, 5.44], [2.22, 8.9, 2.31], [8.19, 6.35, 7.46], [10.31, 0.35, 1.82]]}}, "density": {"method": "The volume that VASP's r²SCAN+rVV10 gave after the learned potential's quench.", "known_error": "It was 4% from the measured density (root mean square) in 45 oxide glasses and dense films.", "g_per_cm3": 6.94}, "thermal_conductivity": {"method": "Calculated by the harmonic theory of Allen and Feldman, in r²SCAN+rVV10 without spin, by our plane-wave PAW DFT code. That relaxed the cell's atoms again at its volume, to 0.003 eV/Å, and found its force constants by perturbation theory, at 500 eV and Γ. They were interpolated to 4×4×4 wavevectors, with the long-ranged forces of the Born charges. A mode's diffusivity sums its couplings to the others by the heat flux, and we gave that sum's delta function a Gaussian's standard deviation of 1.1 meV, which is four spacings of the lower half of the modes. The modes have Bose–Einstein statistics, and the structure is frozen at every temperature. Anharmonicity, the long free paths of sound waves, any electrons' heat and a film's interfaces are left out.", "known_error": "It usually reads low, and it failed its check on films. For about 55 bulk oxide glasses at room temperature, it gave a median 0.8 of the measured value, and 0.65 to 1.1 for eight in ten. About a quarter of those were measured as diffusivities, which we multiplied by our own heat capacities. For 19 oxide and nitride films the median was 0.8 too, but that range was 0.5 to 1.6, and it predicted the changes between one laboratory's films no better than assuming none. In–Zn and In–Ga–Zn oxides read 0.45 to 0.75, and no oxide of Hf or Zr could be checked. Other temperatures are nearly unchecked, and the cold values can be much lower still, as Si₃N₄'s was at 100 K.", "at_300_k_w_per_m_k": 0.895, "along_x_y_and_z_at_300_k_w_per_m_k": [0.915, 0.91, 0.859], "by_temperature_w_per_m_k": {"100 K": 0.416, "150 K": 0.591, "200 K": 0.725, "250 K": 0.823, "300 K": 0.895, "400 K": 0.986, "500 K": 1.04, "600 K": 1.07}}, "dielectric_response": {"method": "Perturbation theory in r²SCAN+rVV10 by our DFT code, on a shifted 2×2×2 mesh, with the ions' part from the harmonic modes at Γ. One soft mode can dominate that part in a cell.", "known_error": "These weren't themselves checked against measurements. In 356 oxide cells both constants were a median 2% above those of a method in VASP, whose static constant erred by about 25% against measured oxides. That one was 1.6 to 1.8 times too high for five of nine films with much La or Zr, and only 0.4 to 0.6 of the four highest measured constants, those of Nb₂O₅, SrTa₂O₆, LaLuO₃ and a bismuth borate.", "electronic_dielectric_constant": 4.59, "static_dielectric_constant": 20.6, "mean_born_charges_e": {"Hf": 5.08, "O": -2.52, "Sc": 4.02, "Ti": 4.7, "Zr": 5.25}}, "notes_on_the_results": {"remarks": ["1 of the 6 melts showed Bragg peaks at first, and ended amorphous only when cooled again, faster."]}, "run_times": ["r²SCAN+rVV10 relaxation, perturbation theory with a field and Allen–Feldman sums in our DFT code (100 atoms): 814 s on 16 vCPUs (AMD EPYC)."]}